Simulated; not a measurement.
{"formula": "Tl2MnZr2Te6", "space_group": "C2/m", "property": "band gap", "method": {"name": "HSE06, without phonons or spin–orbit coupling", "program": "dft", "known_error": "In our tests on 44 magnetic insulators of 3d metals, HSE06 missed the measured gap, mostly an edge of absorption, by 0.7 eV on average, and was usually too wide."}, "notes": ["Whether the gap is direct is judged in the zone of the magnetic cell, which is twice as large as the crystal's primitive cell and folds its bands.", "Spin–orbit coupling, which is left out, may narrow or close this gap.", "In our tests on 202 insulators with thallium, it took 0.15 eV off the gap in the median, and up to 1.0.", "HSE06 can hold up moments and open a false gap in a compound that is really a metal, as many with one d electron or a mixed valence are.", "HSE06 with spin–orbit coupling isn't set up here for magnets.", "The remaining notes are on the crystal's structure and ground state.", "The ground state's band edges weren't searched for again with spin–orbit coupling, so its gap with that may be too wide. The ground state's two gaps alone don't show whether spin–orbit coupling has inverted the bands.", "r²SCAN+rVV10 can choose the wrong magnetic order, or give one to a crystal that really has none."], "values": {"band_gap_eV": 0.64, "gap_type": "indirect", "least_direct_gap_eV": 0.71, "band_gap_with_spin_orbit_eV": null}, "structure": {"cell": {"a": 7.149, "b": 12.369, "c": 8.45, "beta": 106.6}, "sites": [["Tl", "4g", 0, 0.1679, 0], ["Mn", "2c", 0, 0, 0.5], ["Zr", "4h", 0, 0.331, 0.5], ["Te", "4i", 0.2661, 0, 0.2947], ["Te", "8j", 0.2387, 0.1643, 0.7079]], "relaxed_in": "r²SCAN+rVV10", "starting_structure": "a calculated one from the Alexandria database"}, "ground_state": {"method": "r²SCAN+rVV10", "program": "dft", "energy_above_hull_meV_per_atom": 31, "band_gap_eV": 0.4, "band_gap_with_spin_orbit_eV": 0.21, "magnetic_order": "antiferromagnetic"}, "run_times": {"this_property": ["HSE06 single point with band energies, 2 runs (22 atoms, 12 k-points, bands at 10 k-points, spin-polarised): 1.9 to 2.6 min each on 32 vCPUs (Intel Xeon).", "PBEsol+U single point, 2 runs (22 atoms, 4 k-points, spin-polarised): 17 to 18 s each on 4 vCPUs (Intel Xeon).", "PBEsol+U search for the lowest filling of the orbitals (22 atoms, 4 k-points, spin-polarised, light settings): 21 s on 4 vCPUs (Intel Xeon).", "Together these used 2.5 vCPU-hours."]}}